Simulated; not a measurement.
{"formula": "Mg5PdPt4", "space_group": "P4/mmm", "property": "relaxed structure and formation energy", "method": {"name": "r²SCAN", "program": "our DFT code", "known_error": "On alloys and other crystals with few anions or none in our tests, it missed measured formation enthalpies by 0.05 eV per atom and volumes by 1.5% on average. Its competing phases and elements may have used any of our builds. Put on one zero, their energies agreed within 0.13 meV per atom in nine of ten, but about one magnetic run in fifty ended in another state."}, "notes": ["A learned potential took the relaxation's first steps, and DFT finished it. No distortion of lower symmetry was looked for, except any that an order of spins or orbitals brings, so the crystal may be unstable against one.", "The values with spin–orbit coupling rest on a further run, with no atom moved. All the others leave it out. In our tests on six compounds, our DFT code and VASP differed by 0.01 eV per atom on average in the coupling's effect on the formation energy.", "The hull is built from a list of measured and predicted phases of these elements, in the same method. Most of those were relaxed by a learned potential and then loosely by DFT, which in a few left the potential's cell as it was.", "In our tests the cohesive energies of 22 transition metals missed by 0.4 eV per atom on average, and a compound carries its elements' errors in proportion.", "The states at the Fermi level are averaged over about 0.1 eV.", "A label such as Mg1 counts that element's sites, in the structure's order.", "The formation energy is relative to hcp Mg, fcc Pd (ferromagnetic in r²SCAN, unlike the real metal; the moments lower that metal by about 10 meV per Pd atom) and fcc Pt.", "Our list of phases has no other structure of this formula, so none was compared."], "values": {"formation_energy_eV_per_atom": -0.875, "energy_above_hull_meV_per_atom": 4, "cohesive_energy_eV_per_atom": 4.41, "band_gap_eV": 0.0, "states_at_fermi_level_per_eV_per_atom": 0.19, "unenhanced_sommerfeld_coefficient_mJ_per_K2_per_mol_of_atoms": 0.46, "density_g_per_cm3": 10.82, "volume_Å3_per_atom": 15.48, "magnetic_order": "none", "formation_energy_with_spin_orbit_eV_per_atom": -0.842, "band_gap_with_spin_orbit_eV": 0.0, "states_at_fermi_level_with_spin_orbit_per_eV_per_atom": 0.2, "dimensions_of_bonding": 3, "is_polar": false, "nearest_neighbours_Å": {"Mg–Pt": 2.72, "Mg–Pd": 2.74}, "neighbours": {"Mg1": "8 Pt at 2.73 Å and 4 Mg at 3.00 Å", "Mg2": "8 Pt (4 at 2.73 and 4 at 2.74 Å) and 4 Mg at 3.00 Å", "Mg3": "4 Pt at 2.72 Å, 4 Pd at 2.74 Å and 4 Mg at 3.00 Å", "Pd": "8 Mg at 2.74 Å and 4 Pd at 3.00 Å", "Pt1": "8 Mg at 2.73 Å and 4 Pt at 3.00 Å [cuboctahedron]", "Pt2": "8 Mg (4 at 2.72 and 4 at 2.74 Å) and 4 Pt at 3.00 Å"}, "shortest_distances_of_other_pairs_Å": {"Pd–Pt": 3.44}, "lowest_mixture_of_other_formulas": [{"formula": "MgPt", "space_group": "P4/mmm", "share_of_atoms": 0.6, "formation_energy_eV_per_atom": -0.912, "structure_is_by_analogy": true}, {"formula": "Mg2PdPt", "space_group": "I4/mmm", "share_of_atoms": 0.4, "formation_energy_eV_per_atom": -0.829, "structure_is_from": "OQMD"}], "energy_above_that_mixture_meV_per_atom": 4}, "structure": {"cell": {"a": 2.997, "c": 17.231}, "sites": [["Mg", "1a", 0, 0, 0], ["Mg", "2g", 0, 0, 0.2], ["Mg", "2g", 0, 0, 0.3993], ["Pd", "1d", 0.5, 0.5, 0.5], ["Pt", "2h", 0.5, 0.5, 0.1002], ["Pt", "2h", 0.5, 0.5, 0.3006]], "relaxed_in": "r²SCAN", "before_relaxation": {"source": "a calculated one from the Alexandria database", "space_group": "P4/mmm", "cell": {"a": 2.958, "c": 18.243}, "sites": [["Mg", "1a", 0, 0, 0], ["Mg", "2g", 0, 0, 0.1997], ["Mg", "2g", 0, 0, 0.3988], ["Pd", "1d", 0.5, 0.5, 0.5], ["Pt", "2h", 0.5, 0.5, 0.1001], ["Pt", "2h", 0.5, 0.5, 0.3004]]}}, "notes_on_the_results": {"notes": ["The relaxed crystal is itself among the listed phases, one from Alexandria.", "No lower state came from starting with parallel spins."]}, "run_times": {"relaxation_and_ground_state": ["The learned potential PET-MAD, first guess at the structure, which DFT may not use (10 atoms): 10 s on 4 vCPUs (Intel Xeon).", "Our DFT code, r²SCAN single point, 5 runs (10 atoms): from 9 s (196 k-points, light settings) to 28 s (196 k-points, spin-polarised, light settings) on 4 vCPUs, summing to 77 s.", "Our DFT code, r²SCAN relaxation, 2 runs (10 atoms, 5 steps): 8 s (288 k-points) and 13 s (576 k-points) on 16 vCPUs (AMD EPYC).", "Our DFT code, r²SCAN single point with band energies (10 atoms, 324 k-points, bands at 155 k-points): 9 s on 16 vCPUs (AMD EPYC).", "Our DFT code, r²SCAN single point with density of states (10 atoms, 162 k-points, 1,296-point k-mesh for the density of states): 21 s on 4 vCPUs (AMD EPYC).", "Our DFT code, r²SCAN+SOC single point with density of states (10 atoms, 162 k-points, 1,296-point k-mesh for the density of states): 21 s on 16 vCPUs (AMD EPYC).", "Together these used 21 vCPU-minutes."]}}